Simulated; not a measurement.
{"material": "Ti2Cd", "space_group": "I4/mmm (139)", "method": "Plane-wave PAW DFT in our DFT code, on a perfect, fully ordered crystal, which may really be disordered, or stable only at another pressure or temperature. The main method, r²SCAN, relaxed it at 0 K within its space group, and searched its primitive cell for a lower electronic or magnetic state. Its Fermi surface is in r²SCAN, PBEsol, LAK (the meta-GGA of Lebeda, Aschebrock and Kümmel), HSE06 and r²SCAN with spin–orbit coupling, all from that structure and any moments, with no further search. Spin–orbit coupling is left out unless it's named. The interpolated bands were cut into sheets at a row of energies, for a thermal mean at 295 K, and Chambers's formula was summed over the electrons' semiclassical orbits on them, without magnetic breakdown. Except in any section on phonons, the scattering isn't calculated. Every state is assumed to have either the same mean free path λ or the same relaxation time, whose size then cancels from the weak-field Hall coefficient.", "definitions": "The Hall tensor R is that of E = (R B) × J, and is negative for electrons. Its mean is a third of its trace. The Hall density is 1/|eR|, from that mean, and counts the carriers only for a single round pocket. ρλ is the resistivity times an equal path, and its mean is that of the mean conductivity. The Hall mobility is the size of the mean R over the mean resistivity, so in an anisotropic metal it mixes directions. It's left out where the anisotropy is extreme, or puts it above the mobility for every choice of axes. The ballistic conductance is per area of the named plane. x lies along a, y in the plane of a and b, and z at right angles to both.", "tests": "Our tests, as shares of a Hall tensor's largest component (or of 0.5e-10 m³/C, if that is more), for assumed scattering: in the main method, finer meshes and sheets moved about 4,000 metals' tensors at 0 K by a median 0.3%, about one in 100 by over 10%, and the worst by 56%. Our own sum over the triangles stands in for the orbits where the usual sheets failed, where ρλ differs over tenfold between directions, or where the tensors at 0 and 295 K lie very far apart. In PBEsol, VASP with BoltzTraP2 repeated 131 cells of up to 8 atoms within a median 2.5% for equal paths and 5% for equal times, though a tenth were over about 20% off, and the worst 73%. The finer settings moved the mean transverse magnetoresistance at 100 T nm by a median 0.3% of itself and up to 20%, where it's over 0.001%. HSE06's k-mesh is twice as coarse as the others', and neither it nor the phonons' meshes were tested.", "lab_check": "Our Hall coefficients missed their lab check, which was fixed beforehand for equal paths. In 15 nonmagnetic compounds at room temperature, two of them silicides and none an aluminide, the main method's differed from the measured ones by a median 59%, with one sign wrong, and 5 of 14 elements' signs were wrong too. For equal times the compounds' differed by 57%, with no sign wrong. With the phonons' own scattering they differed by 39%, with no sign wrong, in the 14 that gave a value. Most of the measurements are of films or were read off figures, and three doubtful ones were left out. Other studies of three of our worst misses, which we looked for only afterwards, differ from those used by up to tenfold and lie nearer to ours, so these figures may overstate our errors up to twofold.", "series": ["Crystals in I4/mmm with 1 Cd and 2 X in the primitive cell: Hall coefficients", "Crystals in I4/mmm with 2 Ti and 1 X in the primitive cell: Hall coefficients"], "doubts": ["Some of these results are doubtful; see the notes after them."], "with_the_phonons'_scattering": {"method": "The linearised Boltzmann equation was solved at 295 K, at each functional's own 0 K lattice and without spin–orbit coupling, with harmonic phonons and their couplings from density-functional perturbation theory. It leaves out thermal expansion, anharmonicity, defects and all other scattering. The mean free path is ρλ over the resistivity, averaged over three axes.", "by_method": {"r²SCAN": {"Hall_coefficient_1e-10_m3_C": {"field along a": 11.3, "field along c": 2.3, "mean": 8.3}, "resistivity_uohm_cm": {"along a": 33.1, "along c": 37.3, "mean": 34.4}, "mean_free_path_nm": 6.01, "Hall_mobility_cm2_V_s": 24.0, "cell_lengths_A": [2.841, 2.841, 13.507]}, "PBEsol": {"Hall_coefficient_1e-10_m3_C": {"field along a": 9.81, "field along c": 2.32, "mean": 7.31}, "resistivity_uohm_cm": {"along a": 35.3, "along c": 36.7, "mean": 35.8}, "mean_free_path_nm": 4.82, "Hall_mobility_cm2_V_s": 20.0, "cell_lengths_A": [2.82, 2.82, 13.285]}, "RPBE": {"Hall_coefficient_1e-10_m3_C": {"field along a": 12.5, "field along c": 4.14, "mean": 9.72}, "resistivity_uohm_cm": {"along a": 39.9, "along c": 45.1, "mean": 41.5}, "mean_free_path_nm": 5.35, "Hall_mobility_cm2_V_s": 23.0, "cell_lengths_A": [2.895, 2.895, 13.682]}}, "the_resistivity's_lab_check": "This method missed its lab check. At room temperature the main method differed from the measured phonon-limited resistivities of 10 compounds by a factor of 1.6 on average (7 too low). Studies of one compound can differ by 70%. It differed from 16 less certain values, most of which include defects' resistance, by a factor of 1.9 on average (15 too low)."}, "Hall_coefficient_at_295_K_for_assumed_scattering_1e-10_m3_C": {"r²SCAN": {"equal_mean_free_paths": {"field along a": 8.01, "field along c": -6.84, "mean": 3.06}, "equal_relaxation_times": {"field along a": 8.64, "field along c": 1.78, "mean": 6.36}}, "PBEsol": {"equal_mean_free_paths": {"field along a": 7.22, "field along c": -6.28, "mean": 2.72}, "equal_relaxation_times": {"field along a": 7.82, "field along c": 1.78, "mean": 5.81}}, "LAK": {"equal_mean_free_paths": {"field along a": 9.49, "field along c": -7.67, "mean": 3.77}, "equal_relaxation_times": {"field along a": 11.0, "field along c": 2.42, "mean": 8.11}}, "HSE06": {"equal_mean_free_paths": {"field along a": 11.2, "field along c": -8.8, "mean": 4.53}, "equal_relaxation_times": {"field along a": 13.0, "field along c": 2.58, "mean": 9.55}}, "r²SCAN with spin–orbit coupling": {"equal_mean_free_paths": {"field along a": 8.03, "field along c": -6.9, "mean": 3.05}, "equal_relaxation_times": {"field along a": 8.76, "field along c": 1.79, "mean": 6.44}}}, "its_mean_for_equal_paths": {"sign": "All 5 methods with a value have it positive, though they share that assumption.", "range_across_methods_1e-10_m3_C": 1.81, "as_percent_of_their_mean_size": 53.0}, "from_that_mean": {"r²SCAN": {"sign": "as of holes", "Hall_density_1e22_per_cm3": 2.04, "Hall_density_per_atom": 0.371, "Hall_mobility_for_each_nm_of_path_cm2_V_s": 1.58}, "PBEsol": {"sign": "as of holes", "Hall_density_1e22_per_cm3": 2.29, "Hall_density_per_atom": 0.417, "Hall_mobility_for_each_nm_of_path_cm2_V_s": 1.52}, "LAK": {"sign": "as of holes", "Hall_density_1e22_per_cm3": 1.66, "Hall_density_per_atom": 0.301, "Hall_mobility_for_each_nm_of_path_cm2_V_s": 1.77}, "HSE06": {"sign": "as of holes", "Hall_density_1e22_per_cm3": 1.38, "Hall_density_per_atom": 0.25, "Hall_mobility_for_each_nm_of_path_cm2_V_s": 1.98}, "r²SCAN with spin–orbit coupling": {"sign": "as of holes", "Hall_density_1e22_per_cm3": 2.04, "Hall_density_per_atom": 0.371, "Hall_mobility_for_each_nm_of_path_cm2_V_s": 1.56}}, "by_band_in_r²SCAN_for_equal_paths": {"about": "The bands near the Fermi level, upwards in energy, but for those with next to no part. Two that a screw axis sticks together on a face of the zone count as one.", "bands": [{"percent_of_the_conductivity": 47.3, "part_of_the_mean_Hall_coefficient_1e-10_m3_C": 7.07}, {"percent_of_the_conductivity": 52.7, "part_of_the_mean_Hall_coefficient_1e-10_m3_C": -4.01}]}, "magnetoresistance": {"about": "The rise of the resistivity in a field, in % and to no finer than 0.001, for equal paths. It depends only on the field times the path. A mean is over fields and currents along x, y and z. These values have no lab check.", "transverse_mean": {"r²SCAN": {"100 T nm": 1.4, "1000 T nm": 51.0}, "PBEsol": {"100 T nm": 1.4, "1000 T nm": 52.0}, "LAK": {"100 T nm": 1.6, "1000 T nm": 54.0}, "HSE06": {"100 T nm": 1.9, "1000 T nm": 59.0}, "r²SCAN with spin–orbit coupling": {"100 T nm": 1.4, "1000 T nm": 51.0}}, "longitudinal_mean": {"r²SCAN": {"100 T nm": 0.58, "1000 T nm": 17.0}, "PBEsol": {"100 T nm": 0.55, "1000 T nm": 17.0}, "LAK": {"100 T nm": 0.65, "1000 T nm": 19.0}, "HSE06": {"100 T nm": 0.72, "1000 T nm": 21.0}, "r²SCAN with spin–orbit coupling": {"100 T nm": 0.52, "1000 T nm": 17.0}}, "in_r²SCAN_at_100_T_nm": {"field along x": {"current along x": 0.48, "current along y": 0.86, "current along z": 1.7}, "field along y": {"current along x": 0.86, "current along y": 0.48, "current along z": 1.7}, "field along z": {"current along x": 1.7, "current along y": 1.7, "current along z": 0.77}}}, "Fermi_surface": {"r²SCAN": {"rho_lambda_1e-16_ohm_m2": {"along a": 16.4, "along c": 30.4, "mean": 19.4}, "mean_speed_1e5_m_s": 4.26, "ballistic_conductance_1e15_S_m2": {"(001)": 0.254, "(100)": 0.403, "(110)": 0.432, "(101)": 0.401, "(111)": 0.433}}, "PBEsol": {"rho_lambda_1e-16_ohm_m2": {"along a": 15.2, "along c": 27.7, "mean": 17.9}, "mean_speed_1e5_m_s": 3.92, "ballistic_conductance_1e15_S_m2": {"(001)": 0.283, "(100)": 0.439, "(110)": 0.468, "(101)": 0.436, "(111)": 0.468}}, "LAK": {"rho_lambda_1e-16_ohm_m2": {"along a": 18.1, "along c": 33.4, "mean": 21.3}, "mean_speed_1e5_m_s": 4.32, "ballistic_conductance_1e15_S_m2": {"(001)": 0.232, "(100)": 0.365, "(110)": 0.392, "(101)": 0.364, "(111)": 0.392}}, "HSE06": {"rho_lambda_1e-16_ohm_m2": {"along a": 19.2, "along c": 36.5, "mean": 22.8}, "mean_speed_1e5_m_s": 4.94, "ballistic_conductance_1e15_S_m2": {"(001)": 0.214, "(100)": 0.342, "(110)": 0.368, "(101)": 0.341, "(111)": 0.368}}, "r²SCAN with spin–orbit coupling": {"rho_lambda_1e-16_ohm_m2": {"along a": 16.6, "along c": 30.5, "mean": 19.6}, "mean_speed_1e5_m_s": 4.22, "ballistic_conductance_1e15_S_m2": {"(001)": 0.253, "(100)": 0.398, "(110)": 0.428, "(101)": 0.396, "(111)": 0.428}}}, "at_0_K": {"Hall_coefficient_1e-10_m3_C": {"r²SCAN": {"equal_mean_free_paths": {"field along a": 8.05, "field along c": -6.45, "mean": 3.22}, "equal_relaxation_times": {"field along a": 8.51, "field along c": 1.56, "mean": 6.19}}}, "largest_change_of_a_component_with_finer_meshes_and_sheets_in_r²SCAN": {"equal_mean_free_paths": {"1e-10_m3_C": 0.005, "percent_of_the_largest_component": 0.1}, "equal_relaxation_times": {"1e-10_m3_C": 0.026, "percent_of_the_largest_component": 0.3}}}, "copper_calculated_likewise": {"Hall_coefficient_at_295_K_1e-10_m3_C": {"with_the_phonons'_scattering": {"r²SCAN": -0.399, "PBEsol": -0.389, "RPBE": -0.477}, "equal_mean_free_paths": {"r²SCAN": -0.357, "PBEsol": -0.358, "LAK": -0.35, "HSE06": -0.375}, "equal_relaxation_times": {"r²SCAN": -0.452, "PBEsol": -0.453, "LAK": -0.444, "HSE06": -0.472}}, "transverse_magnetoresistance_at_100_T_nm_percent": {"r²SCAN": 0.027, "PBEsol": 0.027, "LAK": 0.027, "HSE06": 0.028}}, "structure_in_r²SCAN": {"conventional_cell": {"lengths_A": [2.841, 2.841, 13.507], "angles_deg": [90.0, 90.0, 90.0]}, "primitive_vectors_A": [[-1.4205, 1.4205, 6.7535], [1.4205, -1.4205, 6.7535], [1.4205, 1.4205, -6.7535]], "fractional_sites": [["Ti", 0.3228, 0.3228, 0.0], ["Ti", 0.6772, 0.6772, 0.0], ["Cd", 0.0, 0.0, 0.0]]}, "notes_on_the_results": {"doubts": ["In HSE06 the program warned of a possible lower state, with a gap or unpaired spins, though true metals can get that warning too. None was searched for.", "For a field along at least one axis, the Hall coefficient's sign depends on the scattering."]}, "run_times": ["r²SCAN relaxation of the crystal, with a search for lower electronic states, in our DFT code (3 atoms): 499 s on 32 vCPUs (Intel Xeon).", "r²SCAN Fermi sheets at 295 K, with their orbits in a magnetic field, in our DFT code (3 atoms): 185 s on 16 vCPUs (AMD EPYC).", "r²SCAN Fermi sheets at 0 K, with their orbits in a magnetic field, in our DFT code, 2 runs (3 atoms): 26 to 76 s each on 16 vCPUs (Intel Xeon).", "PBEsol Fermi sheets at 295 K, with their orbits in a magnetic field, in our DFT code (3 atoms): 83 s on 16 vCPUs (AMD EPYC).", "LAK Fermi sheets at 295 K, with their orbits in a magnetic field, in our DFT code (3 atoms): 146 s on 16 vCPUs (AMD EPYC).", "HSE06 Fermi sheets at 295 K, with their orbits in a magnetic field, in our DFT code (3 atoms): 259 s on 16 vCPUs (Intel Xeon).", "r²SCAN with spin–orbit coupling Fermi sheets at 295 K, with their orbits in a magnetic field, in our DFT code (3 atoms): 161 s on 16 vCPUs (Intel Xeon).", "r²SCAN phonons and their Hall coefficient, in our DFT code (3 atoms): 1,776 s on 32 vCPUs (AMD EPYC).", "PBEsol relaxation of the crystal, with a search for lower electronic states, in our DFT code (3 atoms): 545 s on 32 vCPUs (Intel Xeon).", "PBEsol phonons and their Hall coefficient, in our DFT code (3 atoms): 635 s on 32 vCPUs (AMD EPYC).", "RPBE relaxation of the crystal, with a search for lower electronic states, in our DFT code (3 atoms): 241 s on 32 vCPUs (AMD EPYC).", "RPBE phonons and their Hall coefficient, in our DFT code (3 atoms): 637 s on 32 vCPUs (AMD EPYC)."]}